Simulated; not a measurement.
{"formula": "Cs3KCd2F9", "space_group": "P-3m1", "property": "electric field gradients and quadrupole couplings", "method": {"name": "r²SCAN", "program": "dft", "known_error": "In our tests on 74 crystals, none a known magnet or with a U, 83 quadrupole couplings lay typically 10% from the measured ones, but small ones can be far off, and in four salts with nearly degenerate d orbitals Fe's Mössbauer splittings were mostly 1.6 to 3 times too large."}, "notes": ["The gradients are for atoms at rest. Vzz is the tensor's principal value of largest size. A coupling is the size of eQVzz/h, for the isotope's tabulated quadrupole moment Q (Stone, IAEA, INDC(NDS)-0833, 2021). A site's number counts its element's sites in the structure's order.", "The gradients are those of the magnetic state, whose order, uneven filling of the orbitals or slight distortion can give a site a gradient or an asymmetry that the structure's symmetry forbids. Where it makes a site's atoms differ, the largest is given. An NQR line leaves out the hyperfine field of that order, which would split it.", "The remaining notes are on the crystal's structure and ground state.", "Without a U, r²SCAN can turn an insulating oxide or halide with moments into a metal.", "r²SCAN can give a metal moments that are too large, or that the real one lacks, and can choose the wrong order."], "caution": "Some of these results are doubtful; see the notes after them.", "structure": {"cell": {"a": 6.453, "c": 7.984}, "sites": [["Cs", "1a", 0, 0, 0], ["Cs", "2d", "1/3", "2/3", 0.3462], ["K", "1b", 0, 0, 0.5], ["Cd", "2d", "1/3", "2/3", 0.8486], ["F", "3e", 0.5, 0, 0], ["F", "6i", 0.1777, 0.8223, 0.6926]], "relaxed_in": "r²SCAN", "starting_structure": "a calculated one from the Alexandria database"}, "values": {"sites": {"Cs1": {"Vzz_1e21_V_per_m2": -2.63, "asymmetry": 0.0, "isotope": "133Cs", "quadrupole_coupling_size_MHz": 0.218, "highest_NQR_line_MHz": 0.047}, "Cs2": {"Vzz_1e21_V_per_m2": 1.25, "asymmetry": 0.0, "isotope": "133Cs", "quadrupole_coupling_size_MHz": 0.104, "highest_NQR_line_MHz": 0.022}, "K": {"Vzz_1e21_V_per_m2": -1.4, "asymmetry": 0.0, "Vzz_axis": "along c", "isotope": "39K", "quadrupole_coupling_size_MHz": 2.04, "highest_NQR_line_MHz": 1.02}, "Cd": {"Vzz_1e21_V_per_m2": 1.44, "asymmetry": 0.0}, "F1": {"Vzz_1e21_V_per_m2": 13.7, "asymmetry": 0.02}, "F2": {"Vzz_1e21_V_per_m2": 9.19, "asymmetry": 0.01}}}, "ground_state": {"method": "r²SCAN", "program": "dft", "energy_above_hull_meV_per_atom": 2, "magnetic_order": "ferromagnetic", "kind_of_order_is_decided_in_this_method": false}, "notes_on_the_results": {"notes": ["At Cs1, Cs2, Cd, F1 and F2, a coarser mesh of k-points may change the gradient by up to a quarter, or by 0.04 × 10²¹ V/m² where it is small.", "The remaining notes are on the crystal's structure and ground state.", "The magnetic order is undecided, since a rougher run with opposed spins, which are slight within the atomic spheres, ended near or below parallel spins and wasn't followed up.", "The ground state's Fermi level lies about 0.2 eV below a gap of about 5.1 eV, with 1 hole between them for every 15 atoms."]}, "run_times": {"this_property": ["r²SCAN single point with electric field gradients, 2 runs (15 atoms, spin-polarised): 32 s (448 k-points) and 41 s (800 k-points) on 16 vCPUs (AMD EPYC)."]}}